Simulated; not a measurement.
{"material": "amorphous Zn₅₅In₃₇Sn₈ oxide", "family": "amorphous oxide semiconductors", "design": {"base": "Zn", "second": "Sn", "second_percent": 8, "third": "In", "third_percent": 37, "fourth": null, "fourth_percent": 0}, "nominal_atomic_percent": {"In": 16.34, "O": 55.85, "Sn": 3.53, "Zn": 24.28}, "method": "One cell of this glass, which learned potentials quenched from the melt and DFT then relaxed. One cell's values scatter about the glass's. Springs kept the hot anions from pairing. So fast a quench leaves more disorder than a real glass has, and the composition may really crystallise or unmix. VASP then calculated the cells in r²SCAN+rVV10 at one k-point, without spin. A learned potential proposes how the ions follow a strain or a field, and directions in which it slides are pinned. That can leave one cell's modulus a fifth too high. The moduli are Voigt's averages, an upper bound. Neighbours are counted within 1.32 times the cation's usual distance to its three nearest anions, and their means are over the cations. The mean bond length averages each kind of bond's median. The formation energy is from the elements' crystals and molecules, with no correction. The electrons' responses are plain r²SCAN's. The spectrum is of independent electrons on a finer mesh, with the empty bands raised by HSE06's shift. Tauc's line is fitted where α is 30,000 to 200,000 per cm, and no gap is given where it ends well below the cells' lowest transitions. The index is at 633 nm, from ε∞ in a finite field, with that spectrum's dispersion.", "check_against_measurements": {"summary": "Against measurements on dense films and bulk glasses of oxides and oxynitrides, this method's mean error, and its root-mean-square error in a change, were: density 1% low and 5% (45 cases); Young's modulus 18% low and 21% (29 cases); index 1% high and 3% (34 cases); dielectric constant κ 3% low and 37% (76 cases); Tauc gap 13% low and 23% (31 cases, and 1 with no value). Over amorphous materials of all sorts, they were 1% high and 2% for 50 bond lengths, and 1% high and 13% for 53 coordination numbers. No formation energy or thermal conductivity was compared.", "properties": {"density": {"bar": "met", "least_change_taken_as_resolved": "12%"}, "Young's modulus": {"bar": "missed, with an error in a change of 21% (23% among films), against a bar of 11% and 64% for predicting no change", "least_change_taken_as_resolved": "26%"}, "refractive index": {"bar": "missed, with an error in a change of 4.1% among films, against a bar of 3.5% and 19% for predicting no change", "least_change_taken_as_resolved": "7%"}, "dielectric constant κ": {"bar": "missed, with an error in a change of 37% (45% among films), against a bar of 15% and 90% for predicting no change", "least_change_taken_as_resolved": "57%"}, "mean bond length": {"bar": "missed, with an error in a change of 2.7% among films, against a bar of 2% and 22% for predicting no change", "least_change_taken_as_resolved": "4%"}, "mean coordination number": {"bar": "missed, with an error in a change of 13% (15% among films), against a bar of 10% and 69% for predicting no change", "least_change_taken_as_resolved": "17%"}}}, "atoms_in_the_cell": {"In": 16, "O": 56, "Sn": 4, "Zn": 24}, "density_g_per_cm3": 6.259, "youngs_modulus_gpa": 117.012, "mean_coordination": 4.955, "mean_bond_length_angstrom": 2.079, "formation_energy_ev_per_atom": -1.652, "bulk_modulus_gpa": 116.765, "shear_modulus_gpa": 43.891, "failures": [], "structure_from_the_learned_potential": {"cubic_cell_side_angstrom": 10.842, "positions_angstrom": {"In": [[2.488, 9.396, 4.034], [3.006, 8.982, 0.206], [9.394, 4.956, 10.646], [4.528, 3.818, 7.336], [4.825, 1.107, 5.139], [1.034, 2.275, 4.249], [4.043, 1.26, 9.185], [7.095, 6.963, 7.589], [7.887, 2.336, 4.94], [3.59, 3.872, 0.236], [10.233, 8.172, 6.583], [4.423, 9.449, 7.238], [6.539, 4.25, 9.829], [8.849, 2.221, 1.792], [0.725, 0.211, 1.304], [1.021, 6.529, 4.449]], "O": [[4.024, 9.974, 5.221], [10.215, 3.714, 9.027], [7.812, 0.389, 9.079], [6.916, 0.668, 5.597], [0.24, 8.593, 8.377], [8.155, 3.083, 10.627], [1.355, 2.011, 2.129], [5.072, 5.223, 3.807], [0.231, 1.114, 8.709], [6.042, 7.338, 9.376], [0.713, 6.294, 6.624], [2.891, 4.523, 2.2], [5.667, 5.717, 6.667], [5.797, 2.638, 8.682], [7.475, 5.711, 0.576], [1.15, 0.192, 4.292], [3.139, 10.133, 9.087], [8.65, 2.184, 7.405], [9.928, 4.1, 1.77], [7.246, 3.075, 2.932], [5.067, 6.42, 1.289], [3.113, 4.677, 5.942], [0.587, 8.608, 4.884], [2.663, 10.164, 2.018], [0.657, 4.461, 4.151], [5.265, 9.372, 0.362], [10.466, 6.744, 0.057], [2.027, 7.416, 1.542], [5.072, 0.691, 2.983], [9.679, 10.317, 6.257], [6.413, 8.875, 7.051], [0.555, 2.627, 6.239], [4.852, 0.634, 7.347], [10.324, 9.629, 2.278], [3.764, 1.744, 0.357], [1.569, 4.283, 10.641], [8.488, 7.335, 6.038], [0.868, 9.569, 10.722], [2.991, 7.261, 4.192], [2.904, 2.781, 8.349], [3.191, 2.145, 4.191], [5.605, 3.638, 0.939], [8.033, 5.306, 8.631], [3.563, 7.554, 7.239], [4.529, 4.848, 9.38], [8.236, 8.789, 10.822], [9.567, 1.445, 3.79], [6.873, 8.354, 2.311], [8.603, 4.219, 5.456], [9.969, 1.191, 0.393], [7.35, 0.476, 1.397], [8.366, 9.439, 4.073], [10.116, 6.793, 3.295], [2.638, 7.294, 9.736], [5.713, 3.057, 5.647], [7.64, 5.743, 3.572]], "Sn": [[6.519, 7.606, 0.438], [9.228, 1.792, 9.432], [6.343, 5.022, 2.236], [10.168, 10.281, 4.256]], "Zn": [[3.662, 3.97, 4.074], [1.038, 3.942, 1.782], [8.261, 7.509, 3.916], [9.493, 4.886, 3.628], [8.383, 9.648, 1.901], [6.63, 4.899, 5.176], [5.738, 9.926, 2.293], [3.278, 1.267, 2.282], [6.793, 1.252, 7.606], [4.063, 6.431, 5.676], [7.597, 9.731, 5.874], [4.296, 6.701, 8.957], [1.763, 7.328, 7.973], [5.982, 1.905, 1.772], [1.172, 3.08, 8.958], [0.085, 7.734, 1.814], [9.027, 4.145, 7.368], [10.045, 8.507, 10.102], [3.507, 6.411, 2.449], [1.21, 4.39, 6.298], [1.172, 10.305, 8.921], [6.965, 10.389, 10.487], [1.534, 6.202, 0.009], [10.344, 1.187, 6.866]]}}, "structure_relaxed_by_dft": {"cubic_cell_side_angstrom": 10.822, "positions_angstrom": {"In": [[2.492, 9.372, 4.019], [3.0, 8.959, 0.2], [9.384, 4.951, 10.618], [4.525, 3.814, 7.317], [4.817, 1.103, 5.127], [1.03, 2.267, 4.241], [4.039, 1.258, 9.16], [7.083, 6.963, 7.589], [7.881, 2.337, 4.931], [3.582, 3.869, 0.239], [10.202, 8.146, 6.571], [4.402, 9.433, 7.227], [6.527, 4.246, 9.811], [8.835, 2.213, 1.782], [0.726, 0.209, 1.282], [1.028, 6.505, 4.448]], "O": [[4.033, 9.941, 5.203], [10.2, 3.719, 9.004], [7.801, 0.372, 9.053], [6.904, 0.671, 5.567], [0.234, 8.575, 8.357], [8.14, 3.074, 10.606], [1.34, 2.002, 2.125], [5.057, 5.238, 3.804], [0.233, 1.115, 8.689], [6.026, 7.315, 9.364], [0.69, 6.271, 6.622], [2.893, 4.509, 2.19], [5.663, 5.705, 6.666], [5.789, 2.626, 8.674], [7.47, 5.699, 0.58], [1.167, 0.188, 4.332], [3.141, 10.109, 9.063], [8.628, 2.187, 7.385], [9.903, 4.093, 1.761], [7.246, 3.073, 2.932], [5.053, 6.399, 1.274], [3.11, 4.683, 5.936], [0.591, 8.582, 4.885], [2.666, 10.143, 2.011], [0.676, 4.444, 4.117], [5.251, 9.36, 0.353], [10.443, 6.738, 0.056], [2.017, 7.407, 1.551], [5.06, 0.694, 2.98], [9.649, 10.285, 6.248], [6.391, 8.862, 7.05], [0.546, 2.621, 6.224], [4.84, 0.638, 7.321], [10.316, 9.621, 2.278], [3.729, 1.741, 0.345], [1.559, 4.266, 10.617], [8.456, 7.311, 6.024], [0.873, 9.546, 10.69], [2.988, 7.248, 4.186], [2.896, 2.765, 8.296], [3.184, 2.144, 4.196], [5.592, 3.624, 0.943], [8.026, 5.31, 8.621], [3.544, 7.544, 7.22], [4.512, 4.832, 9.362], [8.221, 8.774, 10.813], [9.565, 1.444, 3.785], [6.835, 8.339, 2.321], [8.612, 4.216, 5.437], [9.95, 1.183, 0.38], [7.344, 0.486, 1.396], [8.353, 9.426, 4.057], [10.101, 6.781, 3.304], [2.63, 7.273, 9.724], [5.707, 3.061, 5.631], [7.624, 5.737, 3.561]], "Sn": [[6.513, 7.588, 0.441], [9.207, 1.788, 9.405], [6.329, 5.012, 2.234], [10.164, 10.255, 4.256]], "Zn": [[3.661, 3.968, 4.075], [1.033, 3.942, 1.792], [8.242, 7.497, 3.909], [9.479, 4.873, 3.617], [8.361, 9.641, 1.916], [6.637, 4.906, 5.17], [5.688, 9.897, 2.292], [3.265, 1.274, 2.276], [6.785, 1.247, 7.582], [4.074, 6.434, 5.655], [7.563, 9.712, 5.852], [4.281, 6.683, 8.925], [1.751, 7.289, 7.969], [5.97, 1.903, 1.777], [1.174, 3.067, 8.939], [0.068, 7.715, 1.811], [9.019, 4.154, 7.349], [10.024, 8.503, 10.08], [3.508, 6.403, 2.451], [1.221, 4.373, 6.304], [1.173, 10.285, 8.885], [6.938, 10.381, 10.469], [1.532, 6.183, 0.028], [10.323, 1.175, 6.843]]}}, "run_times": ["melt and quench on the learned potential PET-MAD-S 1.6 (with VASP's single points, to correct its pressure), 6 runs (97 to 100 atoms): 2,416 to 3,701 s each on 16 vCPUs (AMD EPYC, Intel Xeon).", "r²SCAN+rVV10 relaxation in VASP, 6 runs (97 to 100 atoms): 720 to 4,071 s each on 16 vCPUs (AMD EPYC, Intel Xeon).", "r²SCAN response to a field in VASP, 4 runs (97 to 100 atoms): 2,729 to 3,262 s each on 16 vCPUs (AMD EPYC).", "r²SCAN+rVV10 force constants in VASP, 4 runs (97 to 100 atoms): 1,243 to 2,462 s each on 16 vCPUs (AMD EPYC, Intel Xeon).", "r²SCAN+rVV10 elastic constants in VASP, 6 runs (97 to 100 atoms): 2,258 to 4,437 s each on 16 vCPUs (AMD EPYC, Intel Xeon).", "HSE06 levels in VASP, 4 runs (97 to 100 atoms): 256 to 426 s each on 16 vCPUs (AMD EPYC).", "r²SCAN optical spectrum in VASP, 4 runs (97 to 100 atoms): 1,548 to 2,588 s each on 16 vCPUs (AMD EPYC, Intel Xeon)."]}